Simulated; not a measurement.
{"formula": "LaEuPt2Ge4", "space_group": "Amm2", "property": "magnetic ground state among collinear orders", "method": {"name": "r²SCAN", "program": "dft", "known_error": "On compounds whose moments are Eu's in our tests, it told rightly whether a magnet has a net moment or is an antiferromagnet in 40 of 65, gave a net moment to 25 of the 51 antiferromagnets, and gave moments to all 6 that have no magnetic order. Its competing phases and elements may have used any of our builds. Put on one zero, their energies agreed within 0.13 meV per atom in nine of ten, but about one magnetic run in fifty ended in another state."}, "notes": ["The moments are spins alone, and a site's is that within a sphere whose radius is about 0.4 of its atom's shortest bond.", "The values with spin–orbit coupling rest on a further run, with no atom moved and the spins started along c. All the others leave it out.", "r²SCAN puts Eu's filled 4f levels too high, which narrows the gap of a compound of divalent Eu or closes it, and its volume can be 5% too small.", "r²SCAN can choose the wrong magnetic order in a metal."], "caution": "Some of these results are doubtful; see the notes after them.", "values": {"magnetic_order": "antiferromagnetic", "kind_of_order_is_decided_in_this_method": true, "net_moment_μB_per_formula_unit": 0.0, "site_moments_μB": {"Eu": [6.78, -6.78]}, "with_spin_orbit": {"sizes_of_spin_moments_μB": {"Eu": 6.74}}, "without_it_on_the_same_k_points": {"sizes_of_spin_moments_μB": {"Eu": 6.78}}, "list_of_orders": [{"order": "the ground state's order (spins opposed in all of the Eu–Eu pairs at 4.41 Å and half at 8.91 Å)", "energy_meV_per_magnetic_atom": -8.8}, {"order": "spins opposed in half of the Eu–Eu pairs at 4.41 Å and all at 8.91 Å", "energy_meV_per_magnetic_atom": -7.0}, {"order": "spins opposed in half of the Eu–Eu pairs at 4.41 Å and none at 8.91 Å", "energy_meV_per_magnetic_atom": -5.2}, {"order": "spins opposed in half of the Eu–Eu pairs at 4.41 Å and half at 8.91 Å", "energy_meV_per_magnetic_atom": -4.7}, {"order": "parallel spins", "energy_meV_per_magnetic_atom": 0}]}, "structure": {"cell": {"a": 4.404, "b": 4.415, "c": 17.302}, "sites": [["La", "2a", 0, 0, 0], ["Eu", "2b", 0.5, 0, 0.2166], ["Pt", "2a", 0, 0, 0.7884], ["Pt", "2b", 0.5, 0, 0.4299], ["Ge", "2a", 0, 0, 0.3583], ["Ge", "2a", 0, 0, 0.6465], ["Ge", "2b", 0.5, 0, 0.5725], ["Ge", "2b", 0.5, 0, 0.8576]], "relaxed_in": "r²SCAN", "starting_structure": "a calculated one from the Open Quantum Materials Database"}, "ground_state": {"method": "r²SCAN", "program": "dft", "energy_above_hull_meV_per_atom": 0}, "notes_on_the_results": {"notes": ["By their coarse meshes of k-points, the list's energies can be several meV off.", "Spins are opposed in all of the Eu–Eu pairs at 4.41 Å and in none at 6.24 Å. The spins form alternating (111) layers, 3.1 Å apart.", "This is the lowest state found from six collinear starts. The list's distances and energies, per Eu, are from rougher runs with fewer k-points, on the structure relaxed from parallel spins. With the two compared states relaxed and with the full k-points, this state lies 8.5 meV per Eu below parallel spins. The list leaves out further states, from +1.0 up."]}}